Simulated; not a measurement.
{"formula": "SrAu4As2", "space_group": "P4_2/mnm", "property": "orbital make-up of the electronic states", "method": {"name": "r²SCAN, with Löwdin's projections of the states", "program": "our DFT code", "known_error": "In our tests on 61 crystals, our DFT code and VASP agreed within 0.05 eV on a centre and 1 point on a share nine times in ten, but another choice of orbitals often changes a share by 10 to 60% of itself, and typically moves a centre by 0.1 eV, or by 0.3 for an early metal's d and 0.7 for a metal's p."}, "notes": ["Our DFT code projects the states on free atoms' orbitals, made orthogonal by Löwdin's method, and our own script averages over energy, so counts and shares are approximate.", "A shell's centre is the mean energy of the middle 80% of its filled states, over all its element's atoms, and its marks are the means around their 10% and 90% points. Its count includes its share of the bonds, so a formally empty shell has one too.", "Energies are from the Fermi level, and states are counted down to −12 eV, or −17 for As 4s and As 4p. A shell may have gaps between its marks, so its centre is a mean and needn't be a level. Weight in a distant band can pull a mark far out, and the centre too.", "Densities of states are of both spins, and are converged to about 5%, except beside narrow peaks and in dips. Those at the Fermi level are averaged over about 0.1 eV, so beside a steep edge they take in its tail.", "The rest of the states lies in shells that aren't named, such as most elements' outer s, or in no orbital, as between the atoms. Most metals' empty p shells aren't projected on, so their neighbours' counts and shares take in part of that weight.", "The empty d shell of Sr is projected on for the shares, and not for the counts.", "The d shell of Sr is wide enough to take in part of the neighbours' states, so its weight at the Fermi level can be too high.", "These states are calculated without spin–orbit coupling, which would split Au 5d."], "values": {"filled_shells": {"Au 5d": {"electrons_per_atom": 9.7, "centre_eV": -4.52, "lower_mark_eV": -6.1, "upper_mark_eV": -2.7}, "As 4s": {"electrons_per_atom": 1.8, "centre_eV": -11.25, "lower_mark_eV": -12.4, "upper_mark_eV": -3.3}, "As 4p": {"electrons_per_atom": 4.0, "centre_eV": -3.69, "lower_mark_eV": -6.8, "upper_mark_eV": -0.7}}, "states_at_the_fermi_level_per_eV_per_atom": 0.28, "mean_states_per_eV_per_atom_in_ranges_from_the_fermi_level": {"−1.5 to 0 eV": 0.45, "−0.3 to 0 eV": 0.26, "0 to 0.3 eV": 0.25, "0 to 1.5 eV": 0.25}, "shares_at_the_fermi_level_percent": {"As 4p": 34, "Au 5d": 19, "Sr 4d": 9, "As 4s": 6, "the rest": 31}, "states_at_the_fermi_level_per_eV_per_atom_of_its_element": {"Sr 4d": 0.18, "Au 5d": 0.093, "As 4s": 0.062, "As 4p": 0.33}}, "structure": {"cell": {"a": 8.192, "c": 4.328}, "sites": [["Sr", "2a", 0, 0, 0], ["Au", "8i", 0.1762, 0.5704, 0], ["As", "4f", 0.2722, 0.2722, 0]], "relaxed_in": "r²SCAN", "starting_structure": "a calculated one from the Alexandria database"}, "ground_state": {"method": "r²SCAN", "program": "our DFT code", "energy_above_hull_meV_per_atom": 106, "magnetic_order": "none"}, "notes_on_the_results": {"notes": ["Within 1.5 eV of the Fermi level the density of states, per eV and atom and averaged over about 0.1 eV, is highest (0.61) at −0.90 eV. Within 1.5 eV of the Fermi level it is lowest (0.19) at +0.40 eV."]}, "run_times": {"this_property": ["Our DFT code, r²SCAN single point with density of states, 2 runs (14 atoms, 200 k-points, 960-point k-mesh for the density of states): 29 to 52 s each on 16 vCPUs (Intel Xeon).", "Of these, the runs added for the analysis of the shells (methods run: r²SCAN) used 7.7 vCPU-minutes.", "Of these, the runs added for the analysis of the Fermi level (methods run: r²SCAN) used 14 vCPU-minutes.", "A calculation may also rest on runs that weren't added for it."]}}